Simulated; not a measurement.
{"subject": "Diffusion of one Zn adatom on bare cubic TaN(100), distorted", "series": ["Adatoms on bare cubic TaN(100), distorted, in which the adatom changes", "Zn adatoms on bare faces of compounds and semiconductors, in which the substrate changes"], "substrate": "The cell has Ta₄₈N₄₈ and one adatom, in 12.41 × 12.41 Å at 90°, and is 20.4 Å high. The slab was cut from the bulk crystal, with 3 atomic layers. The lowest is held at the bulk's places. The best arrangements from annealing with the learned potential PET-MAD-S were at most 0.01 eV lower in DFT. Its lattice constants are r²SCAN+rVV10's. Real cubic TaN has vacancies. This perfect, thin slab distorts, which in r²SCAN+rVV10 lifts one top N in four and lowers the energy by about 0.17 eV for each top Ta. That pattern is this cell's, not a measured one, and another functional or an adsorbate can change it. The clean slab was relaxed in each semilocal method, also from one random shake, which found nothing lower by over 0.02 eV.", "method": {"rev-vdW-DF2": "Plane-wave PAW in the DFT code, with a cutoff of 510 eV (the middle of a smooth one), 3 × 3 k-points centred on Γ, Gaussian smearing of 0.15 eV extrapolated to zero, and a dipole correction. Sites and saddles were run without spin, unless a test of each found a lower magnetic state. Each site and saddle is converged to 0.03 eV/Å on DFT's own forces, and each saddle's DFT curvature along its path is negative or nearly zero, unless a doubt says otherwise. Forces had an SCF tolerance of 1e-6 eV an atom, which is looser than the default. Each energy had the default, and the program's search for lower electronic states. In a magnetic slab that search keeps the order of the slab's moments.", "r²SCAN+rVV10": "Converged in the same way in the same cell, with a cutoff of 510 eV. rev-vdW-DF2's points didn't give its barriers, so it had a search of its own, from those paths.", "RPBE": "Converged in the same way in the same cell, with a cutoff of 510 eV. rev-vdW-DF2's points didn't give its barriers, so it had a search of its own, from those paths.", "search": "The learned potential PET-MAD-S v1.6.0 and then PET-OMAD-S v1.0.0, corrected to this case's 110 rev-vdW-DF2 points, proposed the structures. From 21 unlike places it found 7 sites and traced 10 paths between sites. Exchange with the surface's atoms isn't covered. Every energy here is DFT's, but which sites a saddle joins, and the stability of each point in other directions, rest on that corrected potential.", "left_out": "The energies have no zero-point or thermal part, and no spin–orbit coupling. The cell is neutral, and the surface has no defects but those named."}, "known_errors": ["Against 87 measured barriers on flat faces, mostly of metals, r²SCAN+rVV10's median error is 26% (0.08 eV), more often too high than too low, which misses our mark of 20%. Between cases that share an adatom or a substrate and differ by over 0.1 eV, it has the right order in 169 of 186 pairs, with a mean error of 47% of the mean difference. The measurements have errors too, and those of different laboratories sometimes differ severalfold. Only 9 of them aren't on metals (Ge(001), Si(001), TiO2(110), graphene), and there the median error is 31% (0.09 eV), or 26% in PBEsol.", "Against 26 measured adsorption energies of metal atoms, nearly all on metals, r²SCAN+rVV10's median error is 26% (0.53 eV; always guessing the measured median gives 15%), and it binds too strongly in 21. That misses our mark of 10%.", "A harder search from other starts, begun on another potential, was made for 19 random cases of this sort (4 slower ones, on the less symmetric faces above all, had not ended, and may do worse). It changed 1 of 18 barriers by over 0.03 eV (+0.12 eV), and 3 more had a value in only one of the searches. Rearranged structures are only met by chance, and it met one over 0.1 eV below the usual search's lowest in 4 of those cases. In one its lowest site was 0.1 eV (3%) lower.", "Thicker or wider slabs of this sort weren't tried with an adatom."], "meanings": "An adsorption energy is from the clean slab and the free atom, and is negative where the atom binds. A barrier for hopping is the highest saddle on the lowest route that was found from the adatom's lowest site to a copy of it, less that site's energy. A structure counts as rearranged, and not as a site, if an atom of the slab has left its place, or if the adatom lies over 2 Å below where it would touch the slab from above (by covalent radii).", "doubts": ["Some of these results are doubtful; see the notes after them."], "energies_eV": {"adsorption energy": {"rev-vdW-DF2": -0.558, "r²SCAN+rVV10": -0.809, "RPBE": -0.153}}, "agreement_between_methods": ["The barrier for hopping spans 0.053 eV among these 3 methods, or 73% of their mean size.", "The adsorption energy spans 0.656 eV among these 3 methods, or 129% of their mean size.", "They agree on the sign of each energy that more than one of them gives."], "rates_per_second": {"about": "At 25, 100, 250 and 400 °C, for crossing one copy of that saddle from the site that its barrier counts from, by transition-state theory with no tunnelling or recrossing. Every method takes rev-vdW-DF2's prefactors, which treat the adatom alone, on a held slab, as a quantum harmonic oscillator. The prefactors haven't been checked against measurements, and an error of 0.1 eV in a barrier changes a rate 49-fold at 25 °C and 5.6-fold at 400 °C."}, "sites_and_saddles_in_rev-vdW-DF2": {"lowest site": {"nearest_neighbours_A": "2 N at 2.84, 2 Ta at 2.91", "height_over_the_clean_slab's_outermost_atom_A": 1.95, "most_displaced_atom_of_the_slab": "N, by 0.16 Å", "adatom's_Bader_charge_e": -0.05, "adatom's_Hirshfeld_moment_muB": 0.0, "change_in_the_work_function_eV": 0.06, "atoms_around_the_adatom_A": "Zn 0.00 0.00 0.00; N 0.01 1.58 -2.36; N -0.01 -1.59 -2.36; Ta -1.67 0.09 -2.39; Ta 1.67 -0.10 -2.39; N -3.16 1.56 -1.94; N 3.16 -1.57 -1.94; N 3.08 1.55 -2.11; N -3.08 -1.56 -2.10"}, "other site 1": {"energy_over_the_lowest_site_eV": 0.076, "nearest_neighbours_A": "1 N at 2.63, 2 Ta at 2.95", "height_over_the_clean_slab's_outermost_atom_A": 1.94, "most_displaced_atom_of_the_slab": "N, by 0.12 Å", "adatom's_Bader_charge_e": -0.05, "adatom's_Hirshfeld_moment_muB": 0.0, "change_in_the_work_function_eV": 0.1, "atoms_around_the_adatom_A": "Zn 0.00 0.00 0.00; N 1.10 0.00 -2.38; Ta -0.54 -1.63 -2.39; Ta -0.54 1.63 -2.39; N -2.06 0.00 -2.18; Ta 2.73 1.58 -2.43; Ta 2.73 -1.58 -2.43; N 1.12 3.11 -2.24; N 1.12 -3.11 -2.24; N -1.99 3.12 -1.87; N -1.99 -3.12 -1.87"}, "other site 2": {"energy_over_the_lowest_site_eV": 0.076, "nearest_neighbours_A": "1 N at 2.66, 1 N at 2.95, 2 Ta at 2.96", "height_over_the_clean_slab's_outermost_atom_A": 1.96, "most_displaced_atom_of_the_slab": "N, by 0.25 Å", "adatom's_Bader_charge_e": -0.06, "adatom's_Hirshfeld_moment_muB": 0.0, "change_in_the_work_function_eV": 0.11, "atoms_around_the_adatom_A": "Zn 0.00 0.00 0.00; N -1.17 0.00 -2.38; N 1.96 0.00 -2.21; Ta 0.49 -1.67 -2.40; Ta 0.49 1.67 -2.40; Ta -2.81 -1.48 -2.44; Ta -2.81 1.49 -2.44; N -1.16 -3.11 -2.31; N -1.16 3.11 -2.30; N 1.99 -3.11 -1.90; N 1.99 3.12 -1.90"}}, "in_the_other_searches": {"r²SCAN+rVV10": {"lowest site": {"nearest_neighbours_A": "1 N at 2.71, 1 N at 2.79, 1 Ta at 2.82, 1 Ta at 2.83", "size_of_the_adatom's_moment_muB": 0.02}, "saddle of the easiest hop": {"nearest_neighbours_A": "1 N at 2.25, 1 Ta at 2.88, 1 Ta at 2.90, 1 N at 3.33, 1 Ta at 3.36", "size_of_the_adatom's_moment_muB": 0.01}}, "RPBE": {"lowest site": {"nearest_neighbours_A": "1 N at 2.98, 1 N at 2.99, 1 Ta at 3.06, 1 Ta at 3.07", "size_of_the_adatom's_moment_muB": 0.0}, "saddle of the easiest hop": {"nearest_neighbours_A": "1 N at 2.93, 1 Ta at 3.05, 1 N at 3.27, 1 Ta at 3.47", "size_of_the_adatom's_moment_muB": 0.0}}}, "clean_surface": {"work_function_eV": {"rev-vdW-DF2": 3.69, "r²SCAN+rVV10": 3.33, "RPBE": 3.24}, "top_layer's_d_band_centre_from_the_Fermi_level_eV": {"rev-vdW-DF2": {"Ta": 0.46}}, "largest_Hirshfeld_moment_of_an_atom_muB": {"rev-vdW-DF2": 0.0, "r²SCAN+rVV10": 0.34, "RPBE": 0.0}}, "free_atom": {"moment_muB": {"rev-vdW-DF2": 0.0, "r²SCAN+rVV10": 0.0, "RPBE": 0.0}}, "notes_on_the_results": {"doubts": ["The search in RPBE ended with a site or path that DFT hadn't converged and that might change a barrier.", "The separate search in RPBE gave a lower barrier for hopping in any other direction. Its saddle isn't quite rev-vdW-DF2's, so the difference may be a missed path's, and not the functional's.", "For the saddle of the hop in another direction, the program warned in r²SCAN+rVV10 that it couldn't confirm the electronic state as the lowest.", "The clean slab is magnetic in r²SCAN+rVV10 (up to 0.34 μB on an atom), but not in rev-vdW-DF2 and RPBE. That magnetism may be an error of the functional, which its values then carry."]}, "run_times": ["r²SCAN+rVV10 relaxation of a clean slab (96 atoms): 7,028 s on 16 vCPUs (AMD EPYC).", "rev-vdW-DF2 relaxation of a clean slab, 2 runs (96 atoms): 578 to 790 s each on 16 vCPUs (AMD EPYC).", "search for sites and paths on the learned potential PET-MAD-S v1.6.0 (97 atoms): 360 s on 8 vCPUs (AMD EPYC).", "rev-vdW-DF2 single points that steer the search in the DFT code, 12 runs (97 atoms): 85 to 1,053 s each on 16 vCPUs (AMD EPYC, AMD EPYC 9755, Intel Xeon).", "search for sites and paths on the learned potential PET-OMAD-S v1.0.0, corrected to the DFT points so far, 18 runs (97 atoms): 155 to 3,727 s each on 8 vCPUs (AMD EPYC, Intel Xeon).", "rev-vdW-DF2 points that settle a minimum, and its search for lower states, in the DFT code, 6 runs (97 atoms): 813 to 2,403 s each on 16 vCPUs (AMD EPYC, Intel Xeon).", "rev-vdW-DF2 points that settle a saddle, and its search for lower states, in the DFT code, 12 runs (97 atoms): 355 to 1,967 s each on 16 vCPUs (AMD EPYC, Intel Xeon).", "rev-vdW-DF2 single point of a clean slab, with the search for lower states, in the DFT code (96 atoms): 542 s on 16 vCPUs (AMD EPYC).", "rev-vdW-DF2 states of a free atom in the DFT code (1 atoms): 20 s on 8 vCPUs (AMD EPYC).", "rev-vdW-DF2 single points for the adatom's vibrations in the DFT code, 3 runs (97 atoms): 543 to 1,024 s each on 16 vCPUs (AMD EPYC, Intel Xeon).", "r²SCAN+rVV10 single point of a clean slab, with the search for lower states, in the DFT code (96 atoms): 1,114 s on 32 vCPUs (AMD EPYC).", "r²SCAN+rVV10 states of a free atom in the DFT code (1 atoms): 29 s on 8 vCPUs (AMD EPYC).", "r²SCAN+rVV10 points that settle a minimum, and its search for lower states, in the DFT code, 3 runs (97 atoms): 1,785 to 4,404 s each on 32 vCPUs (AMD EPYC, Intel Xeon).", "r²SCAN+rVV10 points that settle a saddle, and its search for lower states, in the DFT code, 9 runs (97 atoms): 845 to 6,401 s each on 32 vCPUs (AMD EPYC, AMD EPYC 9755, Intel Xeon, Intel Xeon 6975P-C).", "r²SCAN+rVV10 single points that steer the search in the DFT code, 19 runs (97 atoms): 613 to 3,876 s each on 16 vCPUs (AMD EPYC 9755, Intel Xeon 6975P-C, Intel Xeon Platinum 8488C).", "search for sites and paths on the learned potential PET-OMAD-S v1.0.0, corrected to the DFT points so far, 13 runs (97 atoms): 635 to 3,084 s each on 16 vCPUs (AMD EPYC, Intel Xeon).", "convergence of a site or saddle in the DFT code, with no result as it ran out of memory, 4 runs: 2,434 to 5,345 s each on 16 vCPUs (Intel Xeon 6975P-C, Intel Xeon Platinum 8259CL).", "r²SCAN+rVV10 points that settle a saddle, and its search for lower states, in the DFT code (97 atoms): 6,241 s on 16 vCPUs (Intel Xeon 6975P-C).", "r²SCAN+rVV10 points that settle a minimum, and its search for lower states, in the DFT code, 4 runs (97 atoms): 5,596 to 9,503 s each on 16 vCPUs (AMD EPYC 9755, Intel Xeon 6975P-C, Intel Xeon Platinum 8488C).", "RPBE relaxation of a clean slab, 2 runs (96 atoms): 728 to 980 s each on 16 vCPUs (AMD EPYC).", "RPBE single point of a clean slab, with the search for lower states, in the DFT code (96 atoms): 894 s on 16 vCPUs (AMD EPYC).", "RPBE states of a free atom in the DFT code (1 atoms): 15 s on 8 vCPUs (AMD EPYC).", "RPBE points that settle a minimum, and its search for lower states, in the DFT code, 6 runs (97 atoms): 1,627 to 3,045 s each on 16 vCPUs (AMD EPYC, AMD EPYC 9755, Intel Xeon, Intel Xeon 6975P-C).", "RPBE points that settle a saddle, and its search for lower states, in the DFT code, 42 runs (97 atoms): 221 to 7,801 s each on 16 vCPUs (AMD EPYC, AMD EPYC 9755, Intel Xeon, Intel Xeon 6975P-C, Intel Xeon Platinum 8488C).", "RPBE single points that steer the search in the DFT code, 38 runs (97 atoms): 136 to 1,125 s each on 16 vCPUs (AMD EPYC 9755, Intel Xeon 6975P-C, Intel Xeon Platinum 8259CL, Intel Xeon Platinum 8488C)."]}